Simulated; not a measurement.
{"formula": "C7H3NF2", "space_group": "P-1", "property": "refractive index and optical absorption", "method": {"name": "r²SCAN+rVV10 by independent particles, moved to HSE06's gap, without excitons, local fields, phonons or spin–orbit coupling", "program": "dft", "known_error": "In our tests on three crystals of molecules or rare-gas atoms the refractive index was 6 to 9% too high, partly because their relaxed cells are denser than the measured ones."}, "notes": ["Local fields, which are strong in a molecule or a molecular ion, would lower the index most along its bonds, and can halve the birefringence.", "The onsets rest on HSE06's gap, which is too narrow in such crystals, and leave out excitons, which lower a real edge and so take back much of that error, or reverse it. In our two tests, that gap lay 0.3 and 0.4 eV above the measured edge of absorption.", "Coordinates of k are in the reciprocal axes of the conventional cell.", "The remaining notes are on the crystal's structure and ground state.", "In a crystal of molecules, the gap in r²SCAN+rVV10 was typically 35 to 45% narrower than by G₀W₀ in our tests."], "values": {"refractive_index_at_long_wavelengths": 1.77, "electronic_permittivity": 3.12, "refractive_index_at_589_nm": 1.82, "refractive_index_at_589_nm_by_polarisation": {"nearly perpendicular to the bc plane": 1.45, "at 19° from c": 1.84, "at 40° from b": 2.1}, "birefringence_at_long_wavelengths": 0.573, "birefringence_at_589_nm": 0.645, "abbe_number": 20, "onset_of_direct_absorption_at_1_per_μm_eV": 4.58, "onset_above_band_gap_eV": 0.1, "onset_of_direct_absorption_at_10_per_μm_eV": 4.61, "direct_absorption_at_589_nm_per_μm": 0, "efficiency_of_an_ideal_solar_cell_0.5_μm_thick_by_direct_absorption_percent": 0.0}, "structure": {"cell": {"a": 6.468, "b": 7.084, "c": 7.225, "alpha": 111.2, "beta": 105.17, "gamma": 100.83}, "sites": [["C", "2i", 0.2308, 0.2375, 0.2602], ["C", "2i", 0.2319, 0.4365, 0.3886], ["C", "2i", 0.2457, 0.2034, 0.0626], ["C", "2i", 0.248, 0.6039, 0.3283], ["C", "2i", 0.253, 0.807, 0.4664], ["C", "2i", 0.2584, 0.3631, 0.9933], ["C", "2i", 0.2601, 0.5605, 0.127], ["H", "2i", 0.219, 0.1142, 0.3154], ["H", "2i", 0.2467, 0.0489, 0.9587], ["H", "2i", 0.2667, 0.3335, 0.8383], ["N", "2i", 0.2587, 0.9734, 0.5809], ["F", "2i", 0.2206, 0.4769, 0.581], ["F", "2i", 0.2719, 0.7174, 0.0651]], "relaxed_in": "r²SCAN+rVV10", "starting_structure": "a measured one from the Crystallography Open Database"}, "ground_state": {"method": "r²SCAN+rVV10", "program": "dft", "energy_above_hull_meV_per_atom": 376, "magnetic_order": "none"}, "notes_on_the_results": {"notes": ["Every transition is moved up by 0.79 eV, which makes the least direct gap 4.58 eV, as in HSE06. The band gap in HSE06 is 4.48 eV, and without phonons nothing is absorbed between the two.", "The transition across r²SCAN+rVV10's least direct gap, at the zone-boundary point k = (0.5, −0.5, 0), is allowed: its Kane energy 2|p|²/m is 1.11 eV, as a mean over polarisations.", "Some polarisation reaches 1 per μm at 4.58 eV, and at 4.80 eV all of them do, a spread of 0.23 eV. The first polarisation lies at 23° from b and the last nearly perpendicular to the bc plane, 86° apart.", "Up to 12 eV, the mean ε₂, smoothed by 0.1 eV, has peaks of 6.2 at 5.2 eV, 3.6 at 6.5 eV, 1.4 at 8.3 eV and 4.3 at 8.9 eV.", "The remaining notes are on the crystal's structure and ground state.", "Its volume ends 8% smaller than in the measured structure from which it began. The calculation leaves out thermal and zero-point expansion."]}, "run_times": {"this_property": ["HSE06 single point with band energies (26 atoms, 3×3×3 k-mesh, bands at 9 k-points): 15 s on 16 vCPUs (AMD EPYC).", "r²SCAN+rVV10 single point with independent-particle optics (26 atoms, 64 k-points, 117 bands, k·p interpolation between the k-points): 18 s on 16 vCPUs (AMD EPYC).", "r²SCAN+rVV10 single point with independent-particle optics (26 atoms, 64 k-points, 1 k-point for the optics, 41 empty bands): 15 s on 16 vCPUs (AMD EPYC).", "Together these used 13 vCPU-minutes."]}}